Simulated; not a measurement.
{"formula": "Al2Ge2O7", "space_group": "C2/c", "property": "vacancy", "of": {"defect": "Ge vacancy", "charge": 0}, "method": {"name": "r²SCAN supercell, relaxed in a fixed cell", "program": "dft", "known_error": "In 25 pure metals the vacancy's energy was 0.3 eV from the measured one on average and up to 1.1 eV off, and five vacancies other than O's in compounds with a gap were 0.2 to 1.1 eV too low; no alloy or metallic compound was checked, and of magnetic compounds only two oxides, whose O vacancies were 0.3 and 0.9 eV too high."}, "notes": ["It is in a supercell of 110 atoms that repeats every 11.4 Å.", "In the compound the chemical potential of Ge is at most its element's, and wherever it is lower, the vacancy costs less by as much.", "Only the neutral defect was calculated, though in a crystal with a gap a charged one may cost less.", "The remaining notes are on the crystal's structure and ground state.", "The gap in r²SCAN is typically 20 to 30% too narrow, by our tests."], "caution": "Some of these results are doubtful; see the notes after them.", "values": {"formation_energy_with_its_atom_put_in_its_element_eV": 10.88, "element_as": "Ge (space group Fd-3m)", "change_of_net_moment_muB": 0.0}, "structure": {"cell": {"a": 7.159, "b": 7.742, "c": 9.716, "beta": 110.5}, "sites": [["Al", "8f", 0.1706, 0.0769, 0.4788], ["Ge", "8f", 0.2406, 0.2518, 0.7945], ["O", "4e", 0, 0.6657, 0.25], ["O", "8f", 0.1008, 0.0831, 0.1026], ["O", "8f", 0.2111, 0.2723, 0.3714], ["O", "8f", 0.2135, 0.4314, 0.1016]], "relaxed_in": "r²SCAN", "starting_structure": "a measured one from the Crystallography Open Database"}, "ground_state": {"method": "r²SCAN", "program": "dft", "energy_above_hull_meV_per_atom": 28, "magnetic_order": "none"}, "notes_on_the_results": {"notes": ["With no atom moved, it would take 15.36 eV in a run without spin, and perhaps far less with spin.", "Relaxing moves the nearest atoms: 4 O by between 1.04 Å inwards and 0.30 Å outwards. That counts only the distance from the site, and the whole move is up to 1.82 Å. The distances that shorten by 0.4 Å or more, to under 3.6 Å, are 2 O–O from 2.90 to 1.44 Å, 1 Ge–O from 3.15 to 2.68 Å, 1 Ge–O from 3.85 to 2.73 Å, 1 Al–O from 3.87 to 2.83 Å, 1 Al–O from 4.67 to 3.16 Å, 1 O–O from 2.84 to 2.36 Å and 6 more, which may include new bonds.", "The crystal's gap in r²SCAN is 4.43 eV, and the vacancy leaves 4.0 electrons in it, about 0.7 eV above the valence band, and 2.0 electrons in it, about 1.3 eV above the valence band.", "A learned potential (PET-OMat) gave DFT its first guess. It also pushed the atoms around this vacancy to look for other minima, and the lowest that it reached in that way led DFT to the form that counts. Such a search can miss a still lower one. From the undistorted crystal, DFT reached the same energy. Six further starting structures for DFT had a new bond or two between the vacancy's anions. Those gave no clearly lower form. Also relaxed: the same site from a starting structure with bonded anions, 0.15 eV higher (its largest move is O's 1.71 Å, its shortest new contact is O–O at 1.43 Å and its highest filled level lies about 1.8 eV above the valence band); the same site from a starting structure with bonded anions, 0.42 eV higher (its largest move is O's 2.13 Å, its shortest new contact is O–O at 1.42 Å and its highest filled level lies about 1.5 eV above the valence band); the same site from a starting structure with bonded anions, 1.34 eV higher (its largest move is O's 1.14 Å, its shortest new contact is O–O at 1.47 Å and its highest filled level lies about 1.5 eV above the valence band); the same site from a starting structure with bonded anions, 1.56 eV higher; the same site from a starting structure with bonded anions, 3.15 eV higher."]}, "run_times": {"this_property": ["The learned potential PET-OMat, relaxations of a supercell with a vacancy (109 atoms, 1 defect position): 2.6 min on 16 vCPUs (AMD EPYC).", "r²SCAN relaxation in a fixed cell, 9 runs (8 k-points): from 53 s (110 atoms, 5 steps) to 3.2 min (109 atoms, 21 steps) on 16 vCPUs (AMD EPYC), summing to 20 min.", "r²SCAN single point, 19 runs: from 8 s (22 atoms, 135 k-points) to 78 s (109 atoms, 8 k-points, spin-polarised) on 16 vCPUs (AMD EPYC), summing to 20 min.", "r²SCAN single point (22 atoms, 40 k-points): 11 s on 4 vCPUs (AMD EPYC).", "Together these used 11 vCPU-hours.", "Its runs, timed or not, include those on the perfect crystal, but not any shared ones behind its element's energy."]}}